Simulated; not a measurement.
{"formula": "SrLaGaS4", "space_group": "P2_1/m", "property": "surface energy and band edges", "of": {"face": "(0 1 1)", "termination": "S, with Sr at 0.12 Å beneath it as cut"}, "method": {"name": "r²SCAN+rVV10 on a slab, with HSE06 for the band edges that are marked so", "program": "dft", "known_error": "In our tests on ten faces, ionisation energies were on average 0.4 eV off in HSE06 and 0.8 in r²SCAN, and up to 1.1 and 1.7 too low (MgO), and seven faces' affinities 0.3 and 0.4 eV off on average, and up to 0.9 and 1.2; the surface energy is untested."}, "notes": ["The cut breaks 8.9 Sr–S (2.98 to 3.48 Å) and 5.9 La–S (2.95 to 3.53 Å) bonds per nm², for the two new faces together.", "The slab is bare and stoichiometric. A learned potential (PET-OMat) chose its cut and starting positions, from which r²SCAN+rVV10 relaxed it, with its middle held. A reconstruction may have been missed.", "The remaining notes are on the crystal's structure and ground state.", "The gap in r²SCAN+rVV10 is typically 20 to 30% too narrow, by our tests."], "caution": "Some of these results are doubtful; see the notes after them.", "values": {"surface_energy_J_per_m2": 0.51, "ionisation_energy_eV": 5.04, "electron_affinity_eV": 3.13, "ionisation_energy_hse06_eV": 5.36, "electron_affinity_hse06_eV": 2.95, "gap_at_face_eV": 1.91, "tensile_surface_stress_averaged_over_directions_N_per_m": 0.5, "outer_atoms_move_out_from_slab_middle_A": {"S": -0.21}}, "structure": {"cell": {"a": 6.627, "b": 6.608, "c": 8.152, "beta": 107.62}, "sites": [["Sr", "2e", 0.241, 0.25, 0.4357], ["La", "2e", 0.273, 0.25, 0.9439], ["Ga", "2e", 0.7305, 0.25, 0.8065], ["S", "2e", 0.9218, 0.25, 0.0881], ["S", "2e", 0.9278, 0.25, 0.6268], ["S", "4f", 0.5031, 0.008, 0.2466]], "relaxed_in": "r²SCAN+rVV10", "starting_structure": "a calculated one from the Alexandria database", "slab": {"atoms": 56, "thickness_A": 20.1, "surface_cell": {"a": 6.63, "b": 10.49, "gamma": 76.4}}}, "ground_state": {"method": "r²SCAN+rVV10", "program": "dft", "energy_above_hull_meV_per_atom": 44, "magnetic_order": "none"}, "notes_on_the_results": {"notes": ["Relaxed in a learned potential, the crystal itself gains a little by distorting, which may have lowered this surface energy by up to 0.04 J/m²."]}, "run_times": {"this_property": ["The learned potential PET-OMat, first guess at the structure, which DFT may not use (14 atoms): 12 s on 4 vCPUs (AMD EPYC).", "The learned potential PET-OMat, screening and relaxations of candidate slabs, 3 runs (at most 128 atoms): from 67 s (1 face) to 6.3 min (13 faces) on 16 vCPUs, summing to 9.1 min.", "r²SCAN+rVV10 relaxation in a fixed cell, 6 runs (cell with vacuum): from 15 s (28 atoms, 6 k-points, 5 steps) to 48 s (56 atoms, 6 k-points, 5 steps) on 16 vCPUs (AMD EPYC), summing to 2.5 min.", "r²SCAN+rVV10 single point, 7 runs (cell with vacuum): from 12 s (28 atoms, 12 k-points) to 23 s (42 atoms, 16 k-points) on 16 vCPUs (AMD EPYC), summing to 1.9 min.", "r²SCAN+rVV10 single point, 5 runs: from 14 s (14 atoms, 40 k-points) to 28 s (28 atoms, 4 k-points, cell with vacuum) on 4 vCPUs, summing to 1.7 min.", "r²SCAN+rVV10 single point with band energies, 3 runs (cell with vacuum): from 33 s (42 atoms, 16 k-points, bands at 16 k-points) to 53 s (42 atoms, 12 k-points, bands at 20 k-points) on 16 vCPUs (AMD EPYC), summing to 2.1 min.", "r²SCAN+rVV10 single point with band energies, 2 runs (14 atoms, bands at 1 k-point): 9 s (24 k-points) and 10 s (30 k-points) on 4 vCPUs (AMD EPYC).", "HSE06 single point with band energies (14 atoms, 30 k-points, bands at 2 k-points): 23 s on 16 vCPUs (Intel Xeon).", "HSE06 single point, 3 runs (4 k-points, cell with vacuum): from 31 s (28 atoms) to 60 s (42 atoms) on 16 vCPUs (AMD EPYC), summing to 2.1 min.", "Together these used 5.0 vCPU-hours.", "These runs were for 3 cuts of its faces together."]}}